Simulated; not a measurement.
{"formula": "NaGeBr3", "space_group": "R3c", "property": "orbital make-up of the electronic states", "method": {"name": "r²SCAN+rVV10, with Löwdin's projections of the states", "program": "our DFT code", "known_error": "In our tests on 61 crystals, our DFT code and VASP agreed within 0.05 eV on a centre and 1 point on a share nine times in ten, but another choice of orbitals often changes a share by 10 to 60% of itself, and typically moves a centre by 0.1 eV, or by 0.3 for an early metal's d and 0.7 for a metal's p."}, "notes": ["Our DFT code projects the states on free atoms' orbitals, made orthogonal by Löwdin's method, and our own script averages over energy, so counts and shares are approximate.", "A shell's centre is the mean energy of the middle 80% of its filled states, over all its element's atoms, and its marks are the means around their 10% and 90% points. Its count includes its share of the bonds, so a formally empty shell has one too.", "Energies are from the valence-band top, and states are counted down to −17 eV. A shell may have gaps between its marks, so its centre is a mean and needn't be a level. Weight in a distant band can pull a mark far out, and the centre too.", "The shares of the highest filled and the lowest empty state are means over any states that are degenerate with them. Those within 0.3 eV can differ, since a flatter band nearby can outweigh that state.", "The rest of the states lies in shells that aren't named, such as most elements' outer s, or in no orbital, as between the atoms. Most metals' empty p shells aren't projected on, so their neighbours' counts and shares take in part of that weight.", "These states are calculated without spin–orbit coupling, which would split Br 4p.", "The remaining notes are on the crystal's structure and ground state.", "The gap of a halide in r²SCAN+rVV10 is typically 25 to 35% too narrow, by our tests."], "caution": "The crystal's structure or ground state is in some doubt; see the notes after the results.", "structure": {"cell": {"a": 7.044, "c": 20.654}, "sites": [["Na", "6a", 0, 0, 0], ["Ge", "6a", 0, 0, 0.1947], ["Br", "18b", 0.0095, 0.3571, 0.4228]], "relaxed_in": "r²SCAN+rVV10", "starting_structure": "a calculated one from the Alexandria database"}, "values": {"filled_shells": {"Ge 4s": {"electrons_per_atom": 1.9, "centre_eV": -6.66, "lower_mark_eV": -10.3, "upper_mark_eV": -1.0}, "Ge 4p": {"electrons_per_atom": 1.7, "centre_eV": null, "lower_mark_eV": null, "upper_mark_eV": -2.0}, "Br 4p": {"electrons_per_atom": 5.4, "centre_eV": -2.8, "lower_mark_eV": -4.6, "upper_mark_eV": -1.7}}, "shares_within_0.3_eV_of_the_valence_band_top_percent": {"Br 4p": 61, "Ge 4s": 30, "Ge 4p": 7, "the rest": 2}, "shares_within_0.3_eV_of_the_conduction_band_bottom_percent": {"Ge 4p": 71, "Br 4p": 14, "Ge 4s": 1, "the rest": 14}, "shares_of_the_highest_filled_state_percent": {"Br 4p": 63, "Ge 4s": 32, "Ge 4p": 4, "the rest": 1}, "shares_of_the_lowest_empty_state_percent": {"Ge 4p": 73, "Br 4p": 12, "the rest": 14}}, "ground_state": {"method": "r²SCAN+rVV10", "program": "our DFT code", "energy_above_hull_meV_per_atom": 19, "magnetic_order": "none"}, "notes_on_the_results": {"notes": ["Part of Ge 4p lies far down, among the s bands, which pull its lower mark down to −14.5 eV, and can pull its centre too, which comes out at −4.82 eV, so neither is given as a value.", "The remaining notes are on the crystal's structure and ground state.", "Another structure of this formula, one built by analogy with a form of RbGeBr₃, in space group Pna2_1, lies 12 meV per atom below the crystal."]}, "run_times": {"this_property": ["Our DFT code, r²SCAN+rVV10 single point with density of states (10 atoms, 5×5×5 k-mesh, 10×10×10 k-mesh for the density of states): 35 s on 16 vCPUs (Intel Xeon)."]}}